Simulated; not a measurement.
{"formula": "YRh3Si2", "space_group": "P6/mmm", "property": "optical response and colour of a metal", "method": {"name": "r²SCAN", "program": "dft", "known_error": "In our tests on 21 metals, its reflectance near 633 nm missed the measured one by 4 percentage points in the median, but by 19 to 28 in copper, TiN and AuAl₂, and in an earlier test by 38 in VN."}, "notes": ["The spectrum is that of independent particles, without local fields or spin–orbit coupling. The free electrons' damping isn't calculated, but taken as 0.1 eV. The transitions between bands are smeared by 0.1 eV, and their lifetimes, which would smooth peaks and dips, are left out.", "A reflectance is a flat surface's at normal incidence, and the colour is that of its mirror reflection in daylight. They and ε are means over polarisations. The film is free-standing and has that mean ε, and the sunlight is AM1.5G. The sphere is far smaller than the wavelength, and a value for a range is a mean over photon energy. The dip is the lowest clear local minimum from 390 to 750 nm, and its place is only rough.", "The lowest plasmon is taken as the first energy at which ε₁ rises through zero with an ε₂ under 2, or under 5 if that zero is sharp. The strongest peak of energy loss can lie far higher. Over 8 eV ε₁ often grazes zero, so the plasmon can be many eV wide, and another zero could have counted. Its energy hasn't been tested against measurement.", "The remaining notes are on the crystal's structure and ground state.", "A real form can lie above another if it is made at high pressure or temperature. DFT can also misrank two forms, as r²SCAN puts rutile above anatase, and hcp Co above bcc."], "caution": "The crystal's structure or ground state is in some doubt; see the notes after the results.", "values": {"unscreened_plasma_energy_of_free_electrons_eV": 5.03, "least_unscreened_plasma_energy_over_polarisations_eV": 2.86, "polarisation_of_plasmon_and_onset": "along c", "lowest_plasmon_eV": 19.0, "interband_onset_eV": null, "reflectance_percent": {"450 nm": 41, "550 nm": 66, "633 nm": 63, "650 nm": 62}, "permittivity_at_633_nm": {"ε1": 0.81, "ε2": 17}, "dip_in_reflectance": {"wavelength_nm": 420, "reflectance_percent": 37}, "interband_ε2": {"0.5 eV": 36, "0.75 eV": 39, "1 eV": 35, "1.25 eV": 22, "1.5 eV": 18, "2 eV": 18, "3 eV": 9.3, "5 eV": 6.1}, "colour_CIELAB": {"L*": 84, "a*": -7, "b*": 21, "C*": 22}, "sunlight_absorbed_by_an_opaque_piece_percent": 38, "daylight_through_a_10_nm_film_percent": 27, "width_of_hyperbolic_range_eV": 0.0, "absorption_of_a_small_sphere_in_water_um2_per_um3": {"400 to 700 nm": 21, "700 to 1350 nm": 3.8}, "mean_interband_ε2_from_800_to_2500_nm": 30}, "structure": {"cell": {"a": 5.495, "c": 3.638}, "sites": [["Y", "1a", 0, 0, 0], ["Rh", "3g", 0.5, 0, 0.5], ["Si", "2c", "1/3", "2/3", 0]], "relaxed_in": "r²SCAN", "starting_structure": "a calculated one from the Materials Project"}, "ground_state": {"method": "r²SCAN", "program": "dft", "energy_above_hull_meV_per_atom": 48, "magnetic_order": "none"}, "notes_on_the_results": {"notes": ["The free electrons' plasma energy is 5.03 eV (2.9 across c and 7.7 along c). The plasmon is given for light polarised along c, where the crystal conducts best. That polarisation's ε₁ first rises through zero at 2.86 eV, but with an ε₂ of 6.9 that is too damped to count as a plasmon. The lowest zero that is sharp, or has little loss, is the plasmon at 19.00 eV.", "Up to 8 eV, the mean ε₂ of the transitions between bands has local peaks of 20 at 2.1 eV, 10 at 3.2 eV and 8.1 at 7.0 eV. For light polarised along c, the ε₂ of the transitions between bands is already over 1 at 0.3 eV, the lowest energy that is looked at, so no onset is given. A clear window, in which it stays under 1 just above the plasmon, is looked for only where the plasmon lies under 5 eV.", "At 633 nm, by axis, ε is 9.3 + 23i across c and −16 + 5.1i along c. Depending on the polarisation, it reflects 51% across c and 87% along c, a contrast of 36 points.", "Between 0.5 and 5 eV, a small sphere of it in water absorbs with its most prominent peak at 2.64 eV, where its cross-section for each volume is 35 μm² per μm³ and ε is −2.7 + 5.7i for the polarisation that absorbs most. By 5 eV that cross-section has risen further, to 62. The sphere's plasmon needs ε₁ near −3.5 and a small ε₂.", "From 0.44 eV to 2.14 eV, ε₁ is negative for one polarisation and positive for another, and that is the widest of several such stretches. But to count as hyperbolic it has to be larger in size than ε₂ in both, and no such range is 0.05 eV wide. Within that stretch it comes nearest at 0.80 eV, where ε is 23 + 28i across c and −106 + 85i along c.", "The remaining notes are on the crystal's structure and ground state.", "The crystal lies 48 meV per atom above another structure of this formula, one from the Materials Project in space group Imma."]}, "run_times": {"this_property": ["r²SCAN single point with independent-particle optics (6 atoms, 768 k-points, 50 empty bands): 26 min on 4 vCPUs (AMD EPYC)."]}}